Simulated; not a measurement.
{"formula": "SrAl3Si", "space_group": "I4mm", "property": "orbital make-up of the electronic states", "method": {"name": "r²SCAN, with Löwdin's projections of the states", "program": "our DFT code", "known_error": "In our tests on 61 crystals, our DFT code and VASP agreed within 0.05 eV on a centre and 1 point on a share nine times in ten, but another choice of orbitals often changes a share by 10 to 60% of itself, and typically moves a centre by 0.1 eV, or by 0.3 for an early metal's d and 0.7 for a metal's p."}, "notes": ["Our DFT code projects the states on free atoms' orbitals, made orthogonal by Löwdin's method, and our own script averages over energy, so counts and shares are approximate.", "A shell's centre is the mean energy of the middle 80% of its filled states, over all its element's atoms, and its marks are the means around their 10% and 90% points. Its count includes its share of the bonds, so a formally empty shell has one too.", "Energies are from the Fermi level, and states are counted down to −17 eV. A shell may have gaps between its marks, so its centre is a mean and needn't be a level. Weight in a distant band can pull a mark far out, and the centre too.", "Densities of states are of both spins, and are converged to about 5%, except beside narrow peaks and in dips. Those at the Fermi level are averaged over about 0.1 eV, so beside a steep edge they take in its tail.", "The rest of the states lies in shells that aren't named, such as most elements' outer s, or in no orbital, as between the atoms. Most metals' empty p shells aren't projected on, so their neighbours' counts and shares take in part of that weight.", "The empty d shell of Sr is projected on for the shares, and not for the counts.", "The d shell of Sr is wide enough to take in part of the neighbours' states, so its weight at the Fermi level can be too high."], "values": {"filled_shells": {"Al 3p": {"electrons_per_atom": 2.3, "centre_eV": -3.75, "lower_mark_eV": -8.4, "upper_mark_eV": -1.0}, "Si 3p": {"electrons_per_atom": 3.2, "centre_eV": -3.69, "lower_mark_eV": -6.6, "upper_mark_eV": -1.4}}, "states_at_the_fermi_level_per_eV_per_atom": 0.33, "mean_states_per_eV_per_atom_in_ranges_from_the_fermi_level": {"−1.5 to 0 eV": 0.26, "−0.3 to 0 eV": 0.33, "0 to 0.3 eV": 0.45, "0 to 1.5 eV": 0.49}, "shares_at_the_fermi_level_percent": {"Al 3p": 36, "Sr 4d": 21, "Si 3p": 12, "the rest": 31}, "states_at_the_fermi_level_per_eV_per_atom_of_its_element": {"Sr 4d": 0.35, "Al 3p": 0.2, "Si 3p": 0.2}}, "structure": {"cell": {"a": 4.461, "c": 10.66}, "sites": [["Sr", "2a", 0, 0, 0], ["Al", "2a", 0, 0, 0.3785], ["Al", "4b", 0, 0.5, 0.2452], ["Si", "2a", 0, 0, 0.6186]], "relaxed_in": "r²SCAN", "starting_structure": "a calculated one from the Alexandria database"}, "ground_state": {"method": "r²SCAN", "program": "our DFT code", "energy_above_hull_meV_per_atom": 51, "magnetic_order": "none"}, "notes_on_the_results": {"notes": ["Within 1.5 eV of the Fermi level the density of states, per eV and atom and averaged over about 0.1 eV, is highest (0.75) at +1.35 eV. Within 1.5 eV of the Fermi level it is lowest (0.19) at −0.60 eV."]}, "run_times": {"this_property": ["Our DFT code, r²SCAN single point with density of states, 2 runs (5 atoms, 9×9×9 k-mesh, 16×16×16 k-mesh for the density of states): 39 s each on 4 vCPUs (AMD EPYC).", "Of these, the runs added for the analysis of the shells (methods run: r²SCAN) used 2.6 vCPU-minutes.", "Of these, the runs added for the analysis of the Fermi level (methods run: r²SCAN) used 2.6 vCPU-minutes.", "A calculation may also rest on runs that weren't added for it."]}}